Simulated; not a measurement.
{"formula": "Zr2Rh2Al", "space_group": "Immm", "property": "orbital make-up of the electronic states", "method": {"name": "r²SCAN, with Löwdin's projections of the states", "program": "our DFT code", "known_error": "In our tests on 61 crystals, our DFT code and VASP agreed within 0.05 eV on a centre and 1 point on a share nine times in ten, but another choice of orbitals often changes a share by 10 to 60% of itself, and typically moves a centre by 0.1 eV, or by 0.3 for an early metal's d and 0.7 for a metal's p."}, "notes": ["Our DFT code projects the states on free atoms' orbitals, made orthogonal by Löwdin's method, and our own script averages over energy, so counts and shares are approximate.", "A shell's centre is the mean energy of the middle 80% of its filled states, over all its element's atoms, and its marks are the means around their 10% and 90% points. Its count includes its share of the bonds, so a formally empty shell has one too.", "Energies are from the Fermi level, and states are counted down to −12 eV, or −17 for Zr 4d and Al 3p. A shell may have gaps between its marks, so its centre is a mean and needn't be a level. Weight in a distant band can pull a mark far out, and the centre too.", "Densities of states are of both spins, and are converged to about 5%, except beside narrow peaks and in dips. Those at the Fermi level are averaged over about 0.1 eV, so beside a steep edge they take in its tail.", "The rest of the states lies in shells that aren't named, such as most elements' outer s, or in no orbital, as between the atoms. Most metals' empty p shells aren't projected on, so their neighbours' counts and shares take in part of that weight."], "values": {"filled_shells": {"Zr 4d": {"electrons_per_atom": 2.9, "centre_eV": -2.39, "lower_mark_eV": -4.8, "upper_mark_eV": -0.2}, "Rh 4d": {"electrons_per_atom": 8.3, "centre_eV": -3.1, "lower_mark_eV": -4.5, "upper_mark_eV": -1.5}, "Al 3p": {"electrons_per_atom": 2.2, "centre_eV": -3.11, "lower_mark_eV": -5.0, "upper_mark_eV": -0.5}}, "states_at_the_fermi_level_per_eV_per_atom": 0.77, "mean_states_per_eV_per_atom_in_ranges_from_the_fermi_level": {"−1.5 to 0 eV": 0.64, "−0.3 to 0 eV": 0.82, "0 to 0.3 eV": 0.66, "0 to 1.5 eV": 0.8}, "shares_at_the_fermi_level_percent": {"Zr 4d": 60, "Rh 4d": 17, "Al 3p": 12, "the rest": 11}, "states_at_the_fermi_level_per_eV_per_atom_of_its_element": {"Zr 4d": 1.15, "Rh 4d": 0.33, "Al 3p": 0.46}}, "structure": {"cell": {"a": 4.172, "b": 5.533, "c": 7.709}, "sites": [["Zr", "4i", 0, 0, 0.2999], ["Rh", "4g", 0, 0.2607, 0], ["Al", "2b", 0, 0.5, 0.5]], "relaxed_in": "r²SCAN", "starting_structure": "a calculated one from the Alexandria database"}, "ground_state": {"method": "r²SCAN", "program": "our DFT code", "energy_above_hull_meV_per_atom": 47, "magnetic_order": "none"}, "notes_on_the_results": {"notes": ["Within 1.5 eV of the Fermi level the density of states, per eV and atom and averaged over about 0.1 eV, is highest (1.00) at +1.35 eV. Within 1.5 eV of the Fermi level it is lowest (0.53) at −0.50 eV."]}, "run_times": {"this_property": ["Our DFT code, r²SCAN single point with density of states (5 atoms, 11×11×11 k-mesh, 20×20×20 k-mesh for the density of states): 22 s on 16 vCPUs (AMD EPYC)."]}}